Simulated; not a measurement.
{"formula": "TlAgIn2Cl8", "space_group": "R-3", "property": "spin–orbit splittings at the band edges", "method": {"name": "r²SCAN with spin–orbit coupling", "program": "dft", "known_error": "In our tests on 11 semiconductors with no atom heavier than tellurium, r²SCAN's split-off energies were typically 5% under the measured ones (in Carrier and Wei, arXiv:cond-mat/0403409), while its gaps are usually too narrow, and its spin splittings have had only one test against measurement (Sakano et al., arXiv:1205.3005)."}, "notes": ["The bands, and so the gap, were made self-consistent with spin–orbit coupling, with no atom moved.", "The crystal has an inversion, which with time reversal keeps every level twofold, so no band's spins are split.", "The remaining notes are on the crystal's structure and ground state.", "r²SCAN+rVV10 puts Cu's and Ag's filled d levels too high, so such a compound's gap is typically 1 to 2 eV too narrow, and can close."], "structure": {"cell": {"a": 6.502, "c": 26.784}, "sites": [["Tl", "3a", 0, 0, 0], ["Ag", "3b", 0, 0, 0.5], ["In", "6c", 0, 0, 0.2488], ["Cl", "6c", 0, 0, 0.3374], ["Cl", "18f", 0.0043, 0.3072, 0.109]], "relaxed_in": "r²SCAN+rVV10", "starting_structure": "a calculated one from the Alexandria database"}, "values": {"r²SCAN_gap_without_the_coupling_eV": 3.0, "r²SCAN_gap_with_the_coupling_eV": 2.97, "valence_top_at": "Γ", "conduction_bottom_at": "Γ", "valence_spin_splitting_meV": 0, "valence_spin_splitting_coefficient_α_eV_Å": 0, "conduction_spin_splitting_meV": 0, "conduction_spin_splitting_coefficient_α_eV_Å": 0}, "ground_state": {"method": "r²SCAN+rVV10", "program": "dft", "energy_above_hull_meV_per_atom": 64, "magnetic_order": "none"}, "notes_on_the_results": {"notes": ["Without the coupling, neither edge is a threefold level that lies clear of the other bands, so no split-off energy is given."]}, "run_times": {"this_property": ["r²SCAN single point, 2 runs (12 atoms): 10 s (32 k-points) and 24 s (196 k-points) on 4 vCPUs (Intel Xeon).", "r²SCAN single point with band energies, 2 runs (12 atoms, 32 k-points): 18 s (bands at 26 k-points) and 24 s (bands at 50 k-points) on 4 vCPUs (Intel Xeon).", "r²SCAN+SOC single point with band energies (12 atoms, 32 k-points, with a search for the band edges over many further k-points): 15 s on 16 vCPUs (Intel Xeon).", "Together these used 9.1 vCPU-minutes."]}}